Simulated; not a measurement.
{"material": "amorphous SiO₂/largely crystalline HfO₂ with an oxide layer of Ti", "family": "dipole layers between amorphous silica and largely crystalline hafnia", "design": {"dopant": "Ti", "codopant": null, "share": 50}, "added_cations_1e14_per_cm2": {"Ti": 7.26}, "method": "Learned potentials made this structure. NEP89 quenched the two films, and PET-MAD relaxed them, and then, with every mass set to 25 u, melted the middle of the stack at 5000 K, held it at 3200 K for 4.5 ps, cooled it to 1400 K in 9 ps and then to 100 K, and relaxed it. r²SCAN at 500 eV (PAW, Γ point, dipole correction) then relaxed it for up to 12 steps, towards 0.12 eV/Å. Atoms tagged 0 stayed where the potentials put them, and those tagged 2 moved as one body. The undoped stacks' and crystalline oxides' values were calculated beforehand in the DFT code, with the same PAW files. A threshold shift is the vacuum step of a blank, which is the same stack with a layer of HfO₂, less this stack's.", "check_against_measurements": "This method missed its check: for six elements, differences between mean shifts were 0.32 V off, where 0.25 was allowed and predicting no change gives 0.44. That supports a large change's direction, and not its size. The other quantities are unchecked. Measured with Ti alone, in other stacks: about +0.25 V for 1 nm of its oxide (Maeng et al., Applied Physics Letters 96, 082905, 2010).", "limits": "There is no silicon channel, gate metal or fixed charge, and the layer was put at the interface by hand. The potentials have no explicit long-range electrostatics. PET-MAD's energies favour large dipoles more than r²SCAN's do, so it probably exaggerates differences between layers. The slab's free faces can set its gap. The melt's height is fixed by an assumed volume for each oxide, which the added thickness mostly repeats.", "note": "This is one small glass. Its step scatters from glass to glass by 0.6 to 1.2 V, depending on the layer, so only the mean of many is a prediction. A state's shares are as the DFT code divides it among the atoms, and another division would give other shares.", "zero_of_the_shifts": "The blank only adds HfO₂ to HfO₂, which should shift nothing, yet its vacuum step lies 0.26 ± 0.05 V from that of the stack with no layer, for an unknown cause. So the zero of these shifts is unsure by about that much, and those from the blank were mostly more negative than the measured ones. This layer's mean shift is negative from the blank and positive from the stack with no layer, so the calculation doesn't show which way it moves a threshold.", "threshold_shift_of_all_cells_V": {"mean": -0.029, "standard_error": 0.062, "cells": 127, "mean_from_the_stack_with_no_layer": 0.234}, "r2SCAN": {"vacuum_step_hafnia_less_silica_eV": -1.335, "slab_gap_eV": 1.295, "highest_filled_state_shares": {"Si": 0.07, "O": 0.93, "Hf": 0.0, "Ti": 0.0}, "lowest_empty_state_shares": {"Si": 0.0, "O": 0.2, "Hf": 0.02, "Ti": 0.77}, "threshold_shift_V": -0.583, "largest_force_left_eV_per_angstrom": 0.066, "dopants": {"Ti": {"effective_coordination_number": 4.23, "oxygen_bond_angstrom": 1.855, "share_of_its_oxygens_on_Si": 0.33, "share_of_its_oxygens_on_Hf": 0.63}}, "Si_O_Si_bridges": 41, "oxygens_on_one_Si": 13, "O_O_bonds": 0}, "structure_from_the_learned_potentials": {"cell_angstrom": [10.5, 10.5, 29.0], "elements": "Si Si O O Si O Si O O O O O Si O O O Si O O O O Si O O Si O O O O O Si O O O O O O Si O O Si O O O Si O O O O O O Si O Si O O O Si O Si Si O Si Si Si Si Si O Si O Si O O O O Hf O Hf O O Hf O O Hf Hf Hf O Hf Hf O Hf O O O O O O O O Hf Hf O O O Hf Hf O Hf O O O O O Hf O O Hf Hf O O O Hf O O O O O Hf O O O Hf Hf O O O O Hf Hf Hf O O O O Ti O O O O O O Ti Ti O Ti O Ti O O O O O O Ti O Ti O Ti", "tags": "111011001010100101001111001110011000111011100111001000000111101000000110222122221111121121111222212122212212221121122211112111211122212211212121111111111111111111111111", "positions_angstrom": [[10.198, 10.327, 9.84], [9.791, 4.458, 11.555], [9.5, 7.467, 10.105], [8.092, 8.083, 7.811], [0.161, 2.702, 9.166], [8.225, 4.579, 11.152], [3.524, 4.917, 7.836], [3.116, 3.634, 6.892], [5.258, 7.966, 12.48], [4.098, 6.416, 5.344], [5.324, 3.768, 13.837], [0.769, 2.7, 5.915], [2.044, 9.677, 11.864], [2.774, 8.664, 6.314], [2.64, 6.227, 7.477], [7.431, 1.378, 9.914], [5.498, 5.743, 5.976], [10.074, 5.965, 12.264], [1.29, 6.825, 5.388], [4.812, 10.078, 5.908], [4.415, 8.114, 9.944], [4.677, 3.434, 10.034], [0.895, 9.599, 10.76], [1.59, 10.473, 13.232], [6.309, 0.128, 6.102], [5.06, 5.32, 7.483], [7.759, 5.684, 18.68], [3.516, 4.363, 9.359], [5.074, 2.081, 9.19], [6.863, 2.955, 7.546], [2.055, 2.389, 6.871], [4.234, 3.018, 11.515], [3.338, 10.372, 11.028], [10.346, 6.828, 7.73], [1.585, 2.335, 8.429], [8.13, 5.674, 8.824], [2.703, 6.626, 16.434], [7.448, 0.17, 11.014], [7.148, 0.58, 12.532], [6.619, 6.899, 5.92], [0.338, 9.75, 14.064], [10.284, 1.453, 10.112], [6.644, 6.785, 10.575], [3.594, 10.123, 8.343], [2.75, 7.057, 6.083], [0.146, 3.965, 10.254], [6.012, 4.329, 10.006], [6.196, 9.599, 10.544], [6.418, 1.572, 5.343], [9.166, 7.465, 5.488], [8.882, 9.906, 10.881], [3.431, 10.082, 6.737], [10.021, 4.987, 5.978], [7.791, 7.989, 6.203], [2.642, 0.963, 6.373], [6.151, 4.342, 5.369], [6.517, 0.387, 7.687], [3.862, 7.904, 13.325], [10.163, 9.904, 8.364], [4.025, 9.658, 9.782], [4.022, 3.081, 13.117], [9.66, 3.036, 7.898], [7.244, 5.324, 10.123], [9.029, 7.041, 8.65], [10.364, 6.546, 6.118], [6.956, 3.012, 5.912], [6.589, 1.735, 8.573], [8.534, 3.008, 5.516], [9.867, 3.431, 6.324], [0.973, 5.746, 14.941], [5.74, 8.026, 10.952], [7.341, 9.453, 5.65], [5.986, 7.412, 23.651], [8.379, 9.161, 21.644], [3.179, 0.411, 23.598], [4.382, 3.642, 17.725], [5.657, 2.162, 21.84], [9.796, 0.408, 22.129], [5.986, 0.412, 23.651], [3.129, 9.162, 21.641], [9.634, 5.027, 14.335], [0.006, 3.942, 19.892], [7.75, 2.588, 14.809], [0.716, 2.069, 19.329], [8.498, 2.625, 17.018], [7.13, 9.161, 23.228], [4.749, 5.649, 18.065], [6.412, 1.796, 19.746], [4.544, 7.412, 22.124], [9.256, 7.077, 15.271], [3.64, 0.604, 18.464], [5.279, 1.765, 17.987], [3.866, 9.079, 14.424], [5.657, 5.661, 21.839], [3.128, 2.163, 21.642], [0.737, 0.408, 23.654], [3.128, 5.665, 21.642], [3.842, 1.578, 13.691], [8.427, 3.912, 23.603], [6.033, 5.675, 19.651], [1.882, 5.659, 23.229], [5.986, 3.913, 23.653], [0.407, 9.16, 21.841], [6.154, 3.77, 16.617], [7.131, 5.661, 23.229], [1.882, 2.159, 23.229], [8.869, 4.503, 16.165], [7.131, 2.16, 23.229], [0.736, 3.91, 23.657], [3.177, 3.911, 23.597], [7.791, 2.796, 18.798], [7.868, 0.746, 16.61], [8.378, 2.162, 21.645], [3.573, 7.34, 18.29], [2.181, 6.3, 19.239], [3.178, 7.412, 23.6], [9.794, 7.409, 22.129], [4.545, 3.912, 22.125], [7.771, 8.237, 17.856], [10.348, 6.414, 17.529], [9.839, 0.549, 20.027], [0.339, 5.89, 19.457], [0.406, 5.659, 21.842], [9.949, 9.678, 17.761], [2.731, 3.993, 13.477], [9.784, 7.52, 20.002], [0.406, 2.16, 21.844], [7.61, 0.564, 14.491], [5.312, 3.796, 19.868], [4.614, 9.249, 17.798], [0.738, 7.409, 23.654], [1.883, 9.158, 23.228], [9.794, 3.909, 22.13], [2.766, 0.477, 16.462], [8.427, 7.412, 23.604], [8.428, 0.41, 23.602], [4.726, 0.553, 20.096], [6.556, 9.77, 17.168], [4.546, 0.413, 22.126], [8.883, 9.349, 19.417], [5.657, 9.162, 21.838], [4.879, 7.292, 19.942], [8.378, 5.663, 21.644], [1.803, 8.417, 17.719], [3.886, 0.306, 14.978], [7.923, 7.893, 12.721], [7.69, 5.436, 13.896], [6.833, 6.472, 16.026], [9.946, 3.629, 12.944], [10.363, 2.116, 17.586], [9.575, 0.187, 14.33], [0.989, 7.217, 16.261], [2.79, 5.19, 14.87], [2.765, 2.564, 18.628], [1.092, 10.002, 17.272], [3.804, 6.464, 14.004], [8.256, 6.484, 17.152], [2.647, 8.224, 12.283], [0.052, 8.502, 13.099], [5.585, 0.434, 15.515], [7.172, 10.455, 19.096], [1.707, 0.251, 18.913], [7.201, 9.061, 15.214], [7.627, 7.384, 14.515], [0.889, 9.064, 15.462], [9.478, 7.75, 11.877], [3.333, 4.022, 16.125], [6.703, 4.122, 14.944]]}, "structure_after_r2SCAN": {"cell_angstrom": [10.5, 10.5, 29.0], "elements": "Si Si O O Si O Si O O O O O Si O O O Si O O O O Si O O Si O O O O O Si O O O O O O Si O O Si O O O Si O O O O O O Si O Si O O O Si O Si Si O Si Si Si Si Si O Si O Si O O O O Hf O Hf O O Hf O O Hf Hf Hf O Hf Hf O Hf O O O O O O O O Hf Hf O O O Hf Hf O Hf O O O O O Hf O O Hf Hf O O O Hf O O O O O Hf O O O Hf Hf O O O O Hf Hf Hf O O O O Ti O O O O O O Ti Ti O Ti O Ti O O O O O O Ti O Ti O Ti", "tags": "111011001010100101001111001110011000111011100111001000000111101000000110222122221111121121111222212122212212221121122211112111211122212211212121111111111111111111111111", "positions_angstrom": [[10.265, 10.369, 9.806], [9.881, 4.591, 11.548], [9.481, 7.509, 10.084], [8.092, 8.083, 7.811], [0.173, 2.732, 9.168], [8.291, 4.664, 11.206], [3.524, 4.917, 7.836], [3.116, 3.634, 6.892], [5.376, 8.152, 12.441], [4.098, 6.416, 5.344], [5.444, 3.831, 13.648], [0.769, 2.7, 5.915], [2.142, 9.748, 11.796], [2.774, 8.664, 6.314], [2.64, 6.227, 7.477], [7.485, 1.429, 9.884], [5.498, 5.743, 5.976], [10.183, 6.123, 12.197], [1.29, 6.825, 5.388], [4.812, 10.078, 5.908], [4.477, 8.15, 9.911], [4.702, 3.452, 10.022], [0.931, 9.588, 10.75], [1.706, 10.618, 13.108], [6.309, 0.128, 6.102], [5.06, 5.32, 7.483], [8.036, 5.985, 18.639], [3.544, 4.383, 9.358], [5.087, 2.079, 9.2], [6.863, 2.955, 7.546], [2.055, 2.389, 6.871], [4.192, 3.028, 11.471], [3.423, 10.427, 10.971], [10.346, 6.828, 7.73], [1.585, 2.335, 8.429], [8.13, 5.674, 8.824], [2.976, 6.863, 16.374], [7.505, 0.221, 10.973], [7.234, 0.649, 12.486], [6.619, 6.899, 5.92], [0.504, 9.93, 14.007], [10.333, 1.487, 10.138], [6.668, 6.797, 10.59], [3.594, 10.123, 8.343], [2.75, 7.057, 6.083], [0.166, 4.022, 10.228], [6.06, 4.317, 10.055], [6.217, 9.675, 10.462], [6.418, 1.572, 5.343], [9.166, 7.465, 5.488], [8.928, 9.94, 10.836], [3.431, 10.082, 6.737], [10.021, 4.987, 5.978], [7.791, 7.989, 6.203], [2.642, 0.963, 6.373], [6.151, 4.342, 5.369], [6.517, 0.387, 7.687], [4.004, 8.053, 13.308], [10.234, 9.978, 8.33], [4.173, 9.722, 9.754], [4.067, 3.177, 13.066], [9.66, 3.036, 7.898], [7.281, 5.337, 10.15], [9.029, 7.041, 8.65], [10.364, 6.546, 6.118], [6.956, 3.012, 5.912], [6.589, 1.735, 8.573], [8.534, 3.008, 5.516], [9.867, 3.431, 6.324], [1.172, 6.017, 14.909], [5.798, 8.072, 10.904], [7.341, 9.453, 5.65], [6.311, 7.74, 23.583], [8.704, 9.489, 21.576], [3.504, 0.739, 23.53], [4.66, 3.931, 17.645], [5.982, 2.49, 21.772], [10.12, 0.736, 22.061], [6.311, 0.74, 23.583], [3.454, 9.491, 21.573], [9.828, 5.281, 14.316], [0.323, 4.256, 19.823], [8.012, 2.809, 14.695], [1.031, 2.384, 19.268], [8.811, 2.894, 16.928], [7.455, 9.489, 23.16], [5.027, 5.926, 18.002], [6.716, 2.127, 19.674], [4.869, 7.74, 22.056], [9.42, 7.312, 15.224], [3.95, 0.901, 18.417], [5.57, 2.07, 17.907], [4.045, 9.208, 14.425], [5.982, 5.989, 21.771], [3.453, 2.491, 21.574], [1.062, 0.736, 23.586], [3.453, 5.993, 21.574], [3.902, 1.699, 13.69], [8.752, 4.241, 23.535], [6.31, 5.979, 19.584], [2.207, 5.987, 23.161], [6.311, 4.241, 23.585], [0.732, 9.488, 21.773], [6.36, 4.075, 16.432], [7.456, 5.989, 23.161], [2.206, 2.488, 23.161], [9.218, 4.754, 16.162], [7.456, 2.489, 23.161], [1.061, 4.238, 23.589], [3.502, 4.24, 23.529], [8.06, 3.127, 18.672], [8.125, 1.031, 16.524], [8.703, 2.491, 21.577], [3.874, 7.63, 18.208], [2.472, 6.638, 19.19], [3.503, 7.74, 23.532], [10.119, 7.737, 22.061], [4.87, 4.241, 22.057], [8.088, 8.567, 17.856], [10.64, 6.743, 17.485], [10.168, 0.872, 19.967], [0.638, 6.208, 19.407], [0.731, 5.988, 21.774], [10.241, 10.004, 17.702], [2.834, 4.144, 13.47], [10.109, 7.848, 19.944], [0.731, 2.488, 21.776], [7.832, 0.776, 14.415], [5.615, 4.096, 19.8], [4.911, 9.552, 17.752], [1.063, 7.738, 23.586], [2.208, 9.486, 23.16], [10.119, 4.237, 22.062], [3.046, 0.736, 16.43], [8.752, 7.74, 23.536], [8.752, 0.738, 23.534], [5.054, 0.874, 20.03], [6.856, 10.069, 17.141], [4.871, 0.741, 22.058], [9.198, 9.674, 19.372], [5.981, 9.49, 21.77], [5.176, 7.607, 19.858], [8.703, 5.992, 21.576], [2.119, 8.711, 17.637], [4.131, 0.456, 14.961], [8.042, 8.015, 12.672], [7.818, 5.637, 13.963], [7.048, 6.883, 16.106], [10.099, 3.83, 12.966], [10.66, 2.4, 17.532], [9.782, 0.424, 14.256], [1.288, 7.495, 16.222], [2.956, 5.379, 14.824], [3.058, 2.864, 18.567], [1.391, 10.302, 17.229], [4.024, 6.586, 13.94], [8.528, 6.817, 17.12], [2.744, 8.32, 12.308], [0.129, 8.635, 13.148], [5.833, 0.672, 15.44], [7.495, 10.793, 19.038], [2.015, 0.543, 18.862], [7.476, 9.333, 15.178], [7.785, 7.617, 14.516], [1.123, 9.322, 15.411], [9.597, 7.93, 11.83], [3.544, 4.245, 16.081], [6.833, 4.208, 14.726]]}, "run_times": ["melt and quench of 2 cells with the learned potential PET-MAD, 64 runs (168 atoms): 2,288 to 5,323 s each on 4 vCPUs (AMD EPYC, Intel Xeon).", "r²SCAN relaxation, 128 runs (168 atoms): 71 to 881 s each on 16 vCPUs (AMD EPYC, Intel Xeon).", "HSE06 single point, 4 runs (168 atoms): 429 to 846 s each on 16 vCPUs (AMD EPYC, Intel Xeon)."]}